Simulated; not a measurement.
{"formula": "Sc5Re8Si12", "space_group": "Amm2", "property": "electric field gradients and quadrupole couplings", "method": {"name": "r²SCAN", "program": "dft", "known_error": "In our tests on 74 crystals, 83 quadrupole couplings of various elements lay typically 10% from the measured ones, and within 25% four times in five, though small ones can be far off."}, "notes": ["The gradients are for atoms at rest. Vzz is the tensor's principal value of largest size. A coupling is the size of eQVzz/h, for the isotope's tabulated quadrupole moment Q (Stone, IAEA, INDC(NDS)-0833, 2021). A site's number counts its element's sites in the structure's order. The gradients are calculated with harder PAW data than usual, which can change the gradients at elements other than Re by about a tenth.", "Spin–orbit coupling is left out, which can move the gradients at and beside Re. In our tests it moved some heavy elements' by next to nothing, and Bi's in Bi₂Se₃ by over half."], "caution": "Some of these results are doubtful; see the notes after them.", "values": {"sites": {"Sc1": {"Vzz_1e21_V_per_m2": 2.0, "asymmetry": 0.15, "isotope": "45Sc", "quadrupole_coupling_size_MHz": 10.6, "highest_NQR_line_MHz": 2.27}, "Sc2": {"Vzz_1e21_V_per_m2": 3.64, "asymmetry": 0.52, "isotope": "45Sc", "quadrupole_coupling_size_MHz": 19.4, "highest_NQR_line_MHz": 4.03}, "Sc3": {"Vzz_1e21_V_per_m2": 2.28, "asymmetry": 0.86, "isotope": "45Sc", "quadrupole_coupling_size_MHz": 12.1, "highest_NQR_line_MHz": 2.39}, "Sc4": {"Vzz_1e21_V_per_m2": -1.44, "asymmetry": 0.26, "isotope": "45Sc", "quadrupole_coupling_size_MHz": 7.68, "highest_NQR_line_MHz": 1.63}, "Re1": {"Vzz_1e21_V_per_m2": 23.5, "asymmetry": 0.47, "Vzz_axis": "along b", "isotope": "187Re", "quadrupole_coupling_size_MHz": 1100, "highest_NQR_line_MHz": 317}, "Re2": {"Vzz_1e21_V_per_m2": 23.5, "asymmetry": 0.82, "Vzz_axis": "along b", "isotope": "187Re", "quadrupole_coupling_size_MHz": 1105, "highest_NQR_line_MHz": 301}, "Re3": {"Vzz_1e21_V_per_m2": 21.1, "asymmetry": 0.49, "Vzz_axis": "at 84° to its shortest bond (to Si)", "isotope": "187Re", "quadrupole_coupling_size_MHz": 990, "highest_NQR_line_MHz": 284}, "Re4": {"Vzz_1e21_V_per_m2": -23.0, "asymmetry": 0.87, "Vzz_axis": "along a", "isotope": "187Re", "quadrupole_coupling_size_MHz": 1077, "highest_NQR_line_MHz": 291}, "Re5": {"Vzz_1e21_V_per_m2": -9.55, "asymmetry": 0.9, "Vzz_axis": "at 67° to its shortest bond (to Si)", "isotope": "187Re", "quadrupole_coupling_size_MHz": 448, "highest_NQR_line_MHz": 120}, "Re6": {"Vzz_1e21_V_per_m2": -5.42, "asymmetry": 0.9, "Vzz_axis": "at 71° to its shortest bond (to Si)", "isotope": "187Re", "quadrupole_coupling_size_MHz": 254, "highest_NQR_line_MHz": 68.4}, "Si1": {"Vzz_1e21_V_per_m2": -1.71, "asymmetry": 0.16}, "Si2": {"Vzz_1e21_V_per_m2": -3.96, "asymmetry": 0.72}, "Si3": {"Vzz_1e21_V_per_m2": 3.37, "asymmetry": 0.01}, "Si4": {"Vzz_1e21_V_per_m2": 5.52, "asymmetry": 0.1}, "Si5": {"Vzz_1e21_V_per_m2": 3.79, "asymmetry": 0.73}, "Si6": {"Vzz_1e21_V_per_m2": 2.82, "asymmetry": 0.68}, "Si7": {"Vzz_1e21_V_per_m2": -3.55, "asymmetry": 0.37}, "Si8": {"Vzz_1e21_V_per_m2": -4.24, "asymmetry": 0.86}, "Si9": {"Vzz_1e21_V_per_m2": -3.95, "asymmetry": 0.23}}}, "structure": {"cell": {"a": 14.439, "b": 19.68, "c": 5.228}, "sites": [["Sc", "2a", 0, 0, 0], ["Sc", "2b", 0.5, 0, 0.4767], ["Sc", "8f", 0.1727, 0.1357, 0.715], ["Sc", "8f", 0.3248, 0.1338, 0.2114], ["Re", "4c", 0.2209, 0, 0.9307], ["Re", "4c", 0.2691, 0, 0.4388], ["Re", "4d", 0, 0.101, 0.4677], ["Re", "4e", 0.5, 0.0843, 0.9664], ["Re", "8f", 0.1246, 0.2057, 0.2081], ["Re", "8f", 0.3925, 0.2011, 0.7116], ["Si", "4c", 0.1034, 0, 0.5742], ["Si", "4c", 0.3785, 0, 0.0878], ["Si", "4d", 0, 0.1402, 0.9732], ["Si", "4d", 0, 0.22, 0.5452], ["Si", "4e", 0.5, 0.1313, 0.4551], ["Si", "4e", 0.5, 0.208, 0.075], ["Si", "8f", 0.1464, 0.081, 0.2215], ["Si", "8f", 0.2577, 0.2499, 0.9619], ["Si", "8f", 0.3512, 0.0783, 0.716]], "relaxed_in": "r²SCAN", "starting_structure": "a calculated one from the Materials Project"}, "ground_state": {"method": "r²SCAN", "program": "dft", "energy_above_hull_meV_per_atom": 0, "magnetic_order": "none"}, "notes_on_the_results": {"notes": ["By Löwdin's projections, Re1's d orbitals hold 6.25 electrons, and dxy + dx²−y² − (dxz + dyz)/2 − dz² is +0.06, with z along the axis of Vzz; Re2's d orbitals hold 6.28 electrons, and dxy + dx²−y² − (dxz + dyz)/2 − dz² is +0.09, with z along the axis of Vzz; Re4's d orbitals hold 6.31 electrons, and dxy + dx²−y² − (dxz + dyz)/2 − dz² is −0.14, with z along the axis of Vzz. These counts move charge from anions to cations, so they compare only between sites with like neighbours, and to about 0.03 electron. A positive imbalance makes Vzz more positive, but uneven p orbitals, which aren't counted, often outweigh it.", "At Sc1, Sc2, Sc3, Sc4, Si1, Si2, Si3, Si4, Si5, Si6, Si7, Si8 and Si9, a coarser mesh of k-points may change the gradient by up to a quarter, or by 0.04 × 10²¹ V/m² where it is small.", "Where the asymmetry is near 1, Vzz's sign and axis say little."]}, "run_times": {"this_property": ["r²SCAN single point with electric field gradients, 2 runs (50 atoms, 800 eV cutoff): 6.3 min (96 k-points) and 7.4 min (144 k-points) on 16 vCPUs (AMD EPYC).", "r²SCAN single point (50 atoms, 144 k-points): 2.1 min on 16 vCPUs (AMD EPYC).", "Together these used 4.2 vCPU-hours."]}}